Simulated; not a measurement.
{"formula": "VCrGeC", "space_group": "P-3m1", "property": "relaxed structure and formation energy", "method": {"name": "r²SCAN", "program": "dft", "known_error": "On magnetic metals in our tests, it missed measured formation enthalpies by 0.08 eV per atom and volumes by 2% on average. Its competing phases and elements may have used any of our builds. Put on one zero, their energies agreed within 0.13 meV per atom in nine of ten, but about one magnetic run in fifty ended in another state."}, "notes": ["A learned potential took the relaxation's first steps, and DFT finished it. No distortion of lower symmetry was looked for, except any that an order of spins or orbitals brings, so the crystal may be unstable against one.", "The hull is built from a list of measured and predicted phases of these elements, in the same method. Most of those were relaxed by a learned potential and then loosely by DFT, which in a few left the potential's cell as it was.", "In our tests the cohesive energies of 22 transition metals missed by 0.4 eV per atom on average, and a compound carries its elements' errors in proportion.", "The states at the Fermi level are averaged over about 0.1 eV.", "A label such as C1 counts that element's sites, in the structure's order.", "Our list of phases has no other structure of this formula, so none was compared.", "The relaxed crystal is itself among the listed phases, one from the Materials Project.", "r²SCAN puts the magnetic metals Cr, Fe and Co too low in energy beside many of their compounds, so one that has been made can seem unstable, most of all where that element is among its competing phases. In our tests, the formation energies of CoSb, Co₂P, Zr₂Co, HfCo₂, FeGe, FeSi and Cr₃Si lay about 0.1 to 0.2 eV per atom above measured ones, but those of Pt's alloys with Cr or Fe (CrPt₃, FePt, FePt₃ and Fe₃Pt) lay about as far below.", "r²SCAN can give a metal moments that are too large, or that the real one lacks, and can choose the wrong order."], "values": {"formation_energy_eV_per_atom": -0.296, "energy_above_hull_meV_per_atom": 18, "cohesive_energy_eV_per_atom": 5.21, "band_gap_eV": 0.0, "states_at_fermi_level_per_eV_per_atom": 0.51, "unenhanced_sommerfeld_coefficient_mJ_per_K2_per_mol_of_atoms": 1.21, "density_g_per_cm3": 6.55, "volume_Å3_per_atom": 11.89, "magnetic_order": "antiferromagnetic", "kind_of_order_is_decided_in_this_method": true, "net_moment_μB_per_formula_unit": 0.0, "dimensions_of_bonding": 3, "is_polar": false, "nearest_neighbours_Å": {"Cr–C": 2.02, "V–C": 2.03, "V–Ge": 2.63}, "neighbours": {"V": "3 C at 2.03 Å, 3 Ge at 2.63 Å and 9 V (3 at 2.75 and 6 at 3.00 Å)", "Cr": "3 C at 2.02 Å, 3 Ge at 2.67 Å and 9 Cr (3 at 2.69 and 6 at 3.00 Å)", "Ge": "3 V at 2.63 Å, 3 Cr at 2.67 Å and 6 Ge at 3.00 Å [anticuboctahedron]", "C1": "6 V at 2.03 Å [CV₆ octahedron, angles 85 to 95°]", "C2": "6 Cr at 2.02 Å [CCr₆ octahedron, angles 84 to 96°]"}, "lowest_mixture_of_other_formulas": [{"formula": "V6C5", "space_group": "P3_112", "share_of_atoms": 0.458, "formation_energy_eV_per_atom": -0.662, "structure_is_from": "the Materials Project"}, {"formula": "Cr3GeC", "space_group": "Cmcm", "share_of_atoms": 0.208, "formation_energy_eV_per_atom": -0.04, "structure_is_from": "the Materials Project"}, {"formula": "Cr5Ge3", "space_group": "I4/mcm", "share_of_atoms": 0.2, "formation_energy_eV_per_atom": -0.012, "structure_is_from": "the Materials Project"}, {"formula": "Ge", "share_of_atoms": 0.133}], "energy_above_that_mixture_meV_per_atom": 18}, "structure": {"cell": {"a": 2.999, "c": 12.213}, "sites": [["V", "2d", "1/3", "2/3", 0.0876], ["Cr", "2d", "1/3", "2/3", 0.4155], ["Ge", "2d", "1/3", "2/3", 0.7507], ["C", "1a", 0, 0, 0], ["C", "1b", 0, 0, 0.5]], "relaxed_in": "r²SCAN", "before_relaxation": {"source": "a calculated one from the Materials Project", "space_group": "P-3m1", "cell": {"a": 2.966, "c": 12.158}, "sites": [["V", "2d", "1/3", "2/3", 0.0894], ["Cr", "2d", "1/3", "2/3", 0.4163], ["Ge", "2d", "1/3", "2/3", 0.7434], ["C", "1a", 0, 0, 0], ["C", "1b", 0, 0, 0.5]]}}, "notes_on_the_results": {"notes": ["Through its 3 C, V shares edges with 3 V, and corners with 9 V (V–C–V 95 to 180°). Through its 3 C, Cr shares edges with 3 Cr, and corners with 9 Cr (Cr–C–Cr 96 to 180°). That count leaves out Ge.", "The formation energy is relative to bcc V, antiferromagnetic bcc Cr, diamond Ge and graphite."]}, "run_times": {"relaxation_and_ground_state": ["The learned potential PET-OMat, first guess at the structure, which DFT may not use (8 atoms): 11 s on 4 vCPUs (AMD EPYC).", "r²SCAN single point, 2 runs (8 atoms, spin-polarised): 11 s (128 k-points) and 13 s (972 k-points) on 4 vCPUs.", "r²SCAN relaxation (8 atoms, 676 k-points, spin-polarised, 8 steps): 44 s on 4 vCPUs (Intel Xeon 6975P-C).", "r²SCAN single point, 5 runs (8 atoms, light settings): from 10 s (676 k-points) to 20 s (676 k-points, spin-polarised) on 4 vCPUs (AMD EPYC), summing to 76 s.", "r²SCAN single point, 10 runs (spin-polarised): from 10 s (16 atoms, 338 k-points, light settings) to 45 s (32 atoms, 192 k-points, light settings) on 16 vCPUs (AMD EPYC), summing to 4.0 min.", "r²SCAN relaxation, 3 runs (spin-polarised, 6 steps): from 15 s (16 atoms, 294 k-points) to 26 s (16 atoms, 216 k-points) on 16 vCPUs (AMD EPYC), summing to 57 s.", "r²SCAN single point with band energies (16 atoms, 578 k-points, bands at 122 k-points, spin-polarised): 27 s on 16 vCPUs (AMD EPYC).", "Together these used 96 vCPU-minutes."]}}